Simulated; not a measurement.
{"formula": "C34H24Cl2O6", "space_group": "P-1", "property": "refractive index and optical absorption", "method": {"name": "r²SCAN+rVV10 by independent particles, moved to HSE06's gap, without excitons, local fields, phonons or spin–orbit coupling", "program": "dft", "known_error": "In our tests on three crystals of molecules or rare-gas atoms the refractive index was 6 to 9% too high, partly because their relaxed cells are denser than the measured ones."}, "notes": ["Local fields, which are strong in a molecule or a molecular ion, would lower the index most along its bonds, and can halve the birefringence, though they hardly changed a carbonate's.", "The onsets rest on HSE06's gap, which is too narrow in such crystals, and leave out excitons, which lower a real edge and so take back much of that error, or reverse it. In our two tests, that gap lay 0.3 and 0.4 eV above the measured edge of absorption.", "Coordinates of k are in the reciprocal axes of the conventional cell.", "The remaining notes are on the crystal's structure and ground state.", "In a crystal of molecules, the gap in r²SCAN+rVV10 was typically 35 to 45% narrower than by G₀W₀ in our tests."], "values": {"refractive_index_at_long_wavelengths": 1.87, "electronic_permittivity": 3.5, "refractive_index_at_589_nm": 1.96, "refractive_index_at_589_nm_by_polarisation": {"at 45° from a": 1.59, "at 33° from c": 2.01, "at 46° from a": 2.23}, "birefringence_at_long_wavelengths": 0.519, "birefringence_at_589_nm": 0.645, "abbe_number": 11, "onset_of_direct_absorption_at_1_per_μm_eV": 3.38, "onset_above_band_gap_eV": 0.05, "onset_of_direct_absorption_at_10_per_μm_eV": 3.39, "direct_absorption_at_589_nm_per_μm": 0, "efficiency_of_an_ideal_solar_cell_0.5_μm_thick_by_direct_absorption_percent": 1.8}, "structure": {"cell": {"a": 5.165, "b": 9.082, "c": 13.818, "alpha": 88.14, "beta": 82.14, "gamma": 88.83}, "sites": [["C", "2i", 0.0185, 0.2038, 0.3916], ["C", "2i", 0.0406, 0.1495, 0.2922], ["C", "2i", 0.0371, 0.6934, 0.4181], ["C", "2i", 0.1475, 0.1971, 0.5519], ["C", "2i", 0.1455, 0.0044, 0.9812], ["C", "2i", 0.1429, 0.7826, 0.7673], ["C", "2i", 0.1607, 0.684, 0.5788], ["C", "2i", 0.1762, 0.1451, 0.4584], ["C", "2i", 0.1917, 0.6335, 0.4837], ["C", "2i", 0.2069, 0.972, 0.8742], ["C", "2i", 0.2297, 0.612, 0.1041], ["C", "2i", 0.2466, 0.4619, 0.0866], ["C", "2i", 0.302, 0.667, 0.7343], ["C", "2i", 0.3664, 0.6696, 0.1739], ["C", "2i", 0.3998, 0.3688, 0.1375], ["C", "2i", 0.4637, 0.5745, 0.7916], ["C", "2i", 0.4826, 0.4233, 0.774], ["H", "2i", 0.0595, 0.6561, 0.3437], ["H", "2i", 0.0964, 0.0459, 0.8304], ["H", "2i", 0.1118, 0.6841, 0.063], ["H", "2i", 0.1394, 0.416, 0.0329], ["H", "2i", 0.2152, 0.1152, 0.9914], ["H", "2i", 0.2565, 0.9288, 0.0241], ["H", "2i", 0.3157, 0.0586, 0.4353], ["H", "2i", 0.3335, 0.5472, 0.4619], ["H", "2i", 0.353, 0.7864, 0.1891], ["H", "2i", 0.4156, 0.9811, 0.8477], ["H", "2i", 0.3776, 0.3784, 0.7195], ["H", "2i", 0.4071, 0.2519, 0.1245], ["O", "2i", 0.1315, 0.8214, 0.8618], ["O", "2i", 0.2056, 0.0558, 0.2612], ["O", "2i", 0.3098, 0.6178, 0.6419], ["Cl", "2i", 0.3422, 0.1232, 0.6346]], "relaxed_in": "r²SCAN+rVV10", "starting_structure": "a measured one from the Crystallography Open Database"}, "ground_state": {"method": "r²SCAN+rVV10", "program": "dft", "energy_above_hull_meV_per_atom": 249, "magnetic_order": "none"}, "notes_on_the_results": {"notes": ["Every transition is moved up by 0.73 eV, which makes the least direct gap 3.38 eV, as in HSE06. The band gap in HSE06 is 3.33 eV, and without phonons nothing is absorbed between the two.", "The transition across r²SCAN+rVV10's least direct gap, at a point near k = (0.5, 0.25, 0.5), is weak: its Kane energy 2|p|²/m is 0.51 eV, as a mean over polarisations. The first transition at that point whose mean Kane energy is 1 eV or more lies 0.10 eV higher. But absorption is strong just above that gap, so the transition across the least direct gap doesn't describe the edge.", "Some polarisation reaches 1 per μm at 3.38 eV, and at 3.52 eV all of them do, a spread of 0.14 eV. The first polarisation lies at 36° from a and the last at 46° from b, 88° apart.", "Up to 10 eV, the mean ε₂, smoothed by 0.1 eV, has 6 peaks, of which the lowest in energy and the most prominent are 3.6 at 3.6 eV, 2.9 at 4.2 eV, 3.3 at 5.1 eV and 3.1 at 6.2 eV.", "The remaining notes are on the crystal's structure and ground state.", "Its volume ends 6% smaller than in the measured structure from which it began. The calculation leaves out thermal and zero-point expansion."]}, "run_times": {"this_property": ["HSE06 single point with band energies (66 atoms, 20 k-points, bands at 8 k-points): 52 s on 32 vCPUs (Intel Xeon).", "r²SCAN+rVV10 single point with independent-particle optics (66 atoms, 30 k-points, 262 bands, k·p interpolation between the k-points): 42 s on 16 vCPUs (AMD EPYC).", "r²SCAN+rVV10 single point with independent-particle optics (66 atoms, 30 k-points, 1 k-point for the optics, 92 empty bands): 40 s on 16 vCPUs (Intel Xeon).", "Together these used 50 vCPU-minutes."]}}